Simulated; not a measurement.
{"formula": "Zn2In3Ga7", "space_group": "P2/m", "property": "optical response and colour of a metal", "method": {"name": "r²SCAN", "program": "dft", "known_error": "In our tests on 21 metals, its reflectance near 633 nm missed the measured one by 4 percentage points in the median, but by 19 to 28 in copper, TiN and AuAl₂, and in an earlier test by 38 in VN."}, "notes": ["The spectrum is that of independent particles, without local fields or spin–orbit coupling. The free electrons' damping isn't calculated, but taken as 0.1 eV. The transitions between bands are smeared by 0.1 eV, and their lifetimes, which would smooth peaks and dips, are left out.", "A reflectance is a flat surface's at normal incidence, and the colour is that of its mirror reflection in daylight. They and ε are means over polarisations. The film is free-standing and has that mean ε, and the sunlight is AM1.5G. The sphere is far smaller than the wavelength, and a value for a range is a mean over photon energy.", "The lowest plasmon is taken as the first energy at which ε₁ rises through zero with an ε₂ under 2, or under 5 if that zero is sharp. The strongest peak of energy loss can lie far higher. Over 8 eV ε₁ often grazes zero, so the plasmon can be many eV wide, and another zero could have counted. Its energy hasn't been tested against measurement."], "caution": "The crystal's structure or ground state is in some doubt; see the notes after the results.", "structure": {"cell": {"a": 4.16, "b": 3.962, "c": 14.787, "beta": 87.09}, "sites": [["Zn", "2m", 0.2853, 0, 0.2849], ["In", "1a", 0, 0, 0], ["In", "2n", 0.2279, 0.5, 0.6326], ["Ga", "1e", 0.5, 0.5, 0], ["Ga", "2m", 0.2588, 0, 0.4524], ["Ga", "2m", 0.2082, 0, 0.8183], ["Ga", "2n", 0.2752, 0.5, 0.1667]], "relaxed_in": "r²SCAN", "starting_structure": "a calculated one from the Alexandria database"}, "values": {"unscreened_plasma_energy_of_free_electrons_eV": 7.41, "least_unscreened_plasma_energy_over_polarisations_eV": 6.47, "polarisation_of_plasmon_and_onset": "in the direction in which the crystal conducts best", "lowest_plasmon_eV": 12.66, "interband_onset_eV": null, "reflectance_percent": {"450 nm": 84, "550 nm": 84, "633 nm": 83, "650 nm": 83}, "permittivity_at_633_nm": {"ε1": -37, "ε2": 27}, "interband_ε2": {"0.5 eV": 203, "0.75 eV": 119, "1 eV": 82, "1.25 eV": 54, "1.5 eV": 40, "2 eV": 25, "3 eV": 8.7, "5 eV": 1.9}, "plasmonic_quality_−ε1/ε2_at_633_nm": 1.4, "colour_CIELAB": {"L*": 93, "a*": 0, "b*": 0, "C*": 0}, "sunlight_absorbed_by_an_opaque_piece_percent": 15, "daylight_through_a_10_nm_film_percent": 12, "width_of_hyperbolic_range_eV": 0.0, "absorption_of_a_small_sphere_in_water_um2_per_um3": {"400 to 700 nm": 5.4, "700 to 1350 nm": 1.3}, "mean_interband_ε2_from_800_to_2500_nm": 90}, "ground_state": {"method": "r²SCAN", "program": "dft", "energy_above_hull_meV_per_atom": 104, "magnetic_order": "none"}, "notes_on_the_results": {"notes": ["The free electrons' plasma energy is 7.41 eV (8.0 along b, 7.7 at 14° from a and 6.5 at 17° from c). The plasmon is given for light polarised in the direction in which the crystal conducts best. With the transitions between bands, the lowest plasmon lies at 12.66 eV, where that polarisation's ε₁ rises through zero and ε₂, with the free electrons' part, is 0.24.", "For light polarised in the direction in which the crystal conducts best, the ε₂ of the transitions between bands is already over 1 at 0.3 eV, the lowest energy that is looked at, so no onset is given. A clear window, in which it stays under 1 just above the plasmon, is looked for only where the plasmon lies under 5 eV.", "At 633 nm, depending on the polarisation, the reflectance runs from 82 to 85%, a contrast of 3 points.", "The absorption of a small sphere of it in water has no strong, clear peak between 0.5 and 5 eV, but rises to 67 μm² per μm³ by 5 eV. The sphere's plasmon needs ε₁ near −3.5 and a small ε₂.", "The remaining notes are on the crystal's structure and ground state.", "The crystal's relaxation moved far from the starting structure."]}, "run_times": {"this_property": ["r²SCAN single point with independent-particle optics (12 atoms, 252 k-points, 126-point k-mesh for the optics, 152 bands, k·p interpolation between the k-points): 69 s on 16 vCPUs (Intel Xeon)."]}}